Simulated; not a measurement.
{"series": "Ions by the loss of NMe2 from HfCp(NMe2)ₙ, in the gas", "what_changes": "the number of NMe2 ligands, n", "about": "These values are gathered from the members' own records, and the series may have further members that aren't given here. A pair of members is compared in the methods that have both. The methods disagree on it if two put it in opposite orders, each by more than any stated margin, and it's otherwise too close to tell if one is within that margin. Signs are counted likewise. A percentage is null where the mean size is within the margin. Agreement between methods doesn't show that they're right.", "quantities": [{"quantity": "the threshold at 0 K of dissociative attachment, with the electron on what is lost, in eV", "methods_and_checks": ["A threshold is the least energy that an electron has to bring for the parts at rest, with no barrier or resonance calculated, and a negative one means that the step gives out energy. Single points in PySCF, in a triple-zeta basis with diffuse functions (quadruple zeta for CCSD(T)), on ωB97X-D3(BJ) structures, with a shared spin–orbit shift and, unless the value is vertical, zero-point energy. A member may never have been made. Each ion has the lowest form that any start reached. Other isomers weren't searched for, and may lie lower. Thresholds of attachment aren't checked against measurements."], "members": [{"member": "e⁻ + HfCp(NMe2) → HfCp + NMe2⁻", "note": "In ωB97M-V, HfCp(NMe2) is a mixture of spins (⟨S²⟩ is 0.33, against 0.00 for a pure singlet), and no energy is corrected for that. In the reference determinant of CCSD(T), HfCp is a mixture of spins (⟨S²⟩ is 0.97, against 0.75 for a pure doublet), which makes CCSD(T) and B2GP-PLYP-D3(BJ) less sure.", "ωB97M-V": 3.39, "PBE0-D3(BJ)": 3.37, "r²SCAN-D4": 3.36, "B2GP-PLYP-D3(BJ)": 3.51, "CCSD(T)": 3.31}, {"member": "e⁻ + HfCp(NMe2)2 → HfCp(NMe2) + NMe2⁻", "note": "In ωB97M-V, HfCp(NMe2) is a mixture of spins (⟨S²⟩ is 0.33, against 0.00 for a pure singlet), and no energy is corrected for that.", "ωB97M-V": 3.41, "PBE0-D3(BJ)": 3.5, "r²SCAN-D4": 3.51, "B2GP-PLYP-D3(BJ)": 3.62}, {"member": "e⁻ + HfCp(NMe2)3 → HfCp(NMe2)2 + NMe2⁻", "ωB97M-V": 3.46, "PBE0-D3(BJ)": 3.33, "r²SCAN-D4": 3.25, "B2GP-PLYP-D3(BJ)": 3.53}], "agreement": {"margin": 0.05, "all methods": {"on_each_member's_sign": {"agree": 3, "disagree": 0}, "on_each_pair's_order": {"agree": 0, "disagree": 1, "too_close_to_tell": 2}}, "PBE0-D3(BJ) against ωB97M-V": {"on_each_member's_sign": {"agree": 3, "disagree": 0}, "on_each_pair's_order": {"agree": 0, "disagree": 0, "too_close_to_tell": 3}, "mean_difference": -0.02, "mean_absolute_difference_as_percent_of_the_mean_size": 2.3, "mean_absolute_difference_in_changes_between_members_as_percent_of_their_mean_size": null}, "r²SCAN-D4 against ωB97M-V": {"on_each_member's_sign": {"agree": 3, "disagree": 0}, "on_each_pair's_order": {"agree": 0, "disagree": 1, "too_close_to_tell": 2}, "mean_difference": -0.0467, "mean_absolute_difference_as_percent_of_the_mean_size": 3.3, "mean_absolute_difference_in_changes_between_members_as_percent_of_their_mean_size": null}, "B2GP-PLYP-D3(BJ) against ωB97M-V": {"on_each_member's_sign": {"agree": 3, "disagree": 0}, "on_each_pair's_order": {"agree": 0, "disagree": 0, "too_close_to_tell": 3}, "mean_difference": 0.133, "mean_absolute_difference_as_percent_of_the_mean_size": 3.9, "mean_absolute_difference_in_changes_between_members_as_percent_of_their_mean_size": null}}}, {"quantity": "the threshold at 0 K of dissociative ionisation, in eV", "methods_and_checks": ["A threshold is the least energy that an electron has to bring for the parts at rest, with no barrier or resonance calculated, and a negative one means that the step gives out energy. Single points in PySCF, in a triple-zeta basis with diffuse functions (quadruple zeta for CCSD(T)), on ωB97X-D3(BJ) structures, with a shared spin–orbit shift and, unless the value is vertical, zero-point energy. A member may never have been made. Each ion has the lowest form that any start reached. Other isomers weren't searched for, and may lie lower. The check that follows covers only the members that are marked as within it. On 16 measured thresholds of dissociative ionisation (of halomethanes, three hydrides and three carbonyls), ωB97M-V is off by a mean of 0.25 eV (2.1%), which passes the limit of 3% that was set beforehand, as do its trends."], "members": [{"member": "e⁻ + HfCp(NMe2) → HfCp⁺ + NMe2 + 2 e⁻", "note": "The methods disagree on the spin of HfCp⁺: the triplet is lower in PBE0-D3(BJ) and r²SCAN-D4, by up to 0.08 eV. The relaxed HfCp⁺ is taken as the singlet in every method. In ωB97M-V, HfCp(NMe2) is a mixture of spins (⟨S²⟩ is 0.33, against 0.00 for a pure singlet), and no energy is corrected for that. Its own record has more doubts.", "ωB97M-V": 9.82, "PBE0-D3(BJ)": 9.67, "r²SCAN-D4": 9.66, "B2GP-PLYP-D3(BJ)": 9.9, "CCSD(T)": 9.99}, {"member": "e⁻ + HfCp(NMe2)2 → HfCp(NMe2)⁺ (rearranged) + NMe2 + 2 e⁻", "note": "HfCp(NMe2)⁺ has 1 new Hf–C contact at a bonding distance (2.59 Å) and 1 new Hf–H contact at a bonding distance (2.31 Å). So this value isn't comparable with an intact ion's.", "ωB97M-V": 9.41, "PBE0-D3(BJ)": 9.23, "r²SCAN-D4": 9.24, "B2GP-PLYP-D3(BJ)": 9.44}, {"member": "e⁻ + HfCp(NMe2)3 → HfCp(NMe2)2⁺ + NMe2 + 2 e⁻", "ωB97M-V": 9.14, "PBE0-D3(BJ)": 8.95, "r²SCAN-D4": 8.92, "B2GP-PLYP-D3(BJ)": 9.15}], "agreement": {"margin": 0.05, "all methods": {"on_each_member's_sign": {"agree": 3, "disagree": 0}, "on_each_pair's_order": {"agree": 3, "disagree": 0}}, "PBE0-D3(BJ) against ωB97M-V": {"on_each_member's_sign": {"agree": 3, "disagree": 0}, "on_each_pair's_order": {"agree": 3, "disagree": 0}, "mean_difference": -0.173, "mean_absolute_difference_as_percent_of_the_mean_size": 1.8, "mean_absolute_difference_in_changes_between_members_as_percent_of_their_mean_size": 5.9}, "r²SCAN-D4 against ωB97M-V": {"on_each_member's_sign": {"agree": 3, "disagree": 0}, "on_each_pair's_order": {"agree": 3, "disagree": 0}, "mean_difference": -0.183, "mean_absolute_difference_as_percent_of_the_mean_size": 1.9, "mean_absolute_difference_in_changes_between_members_as_percent_of_their_mean_size": 8.8}, "B2GP-PLYP-D3(BJ) against ωB97M-V": {"on_each_member's_sign": {"agree": 3, "disagree": 0}, "on_each_pair's_order": {"agree": 3, "disagree": 0}, "mean_difference": 0.04, "mean_absolute_difference_as_percent_of_the_mean_size": 0.4, "mean_absolute_difference_in_changes_between_members_as_percent_of_their_mean_size": 10.3}}}, {"quantity": "the threshold at 0 K of dissociative attachment, with the electron on what remains, in eV", "methods_and_checks": ["A threshold is the least energy that an electron has to bring for the parts at rest, with no barrier or resonance calculated, and a negative one means that the step gives out energy. Single points in PySCF, in a triple-zeta basis with diffuse functions (quadruple zeta for CCSD(T)), on ωB97X-D3(BJ) structures, with a shared spin–orbit shift and, unless the value is vertical, zero-point energy. A member may never have been made. Each ion has the lowest form that any start reached. Other isomers weren't searched for, and may lie lower. Thresholds of attachment aren't checked against measurements."], "members": [{"member": "e⁻ + HfCp(NMe2) → HfCp⁻ + NMe2", "note": "In ωB97M-V, HfCp(NMe2) is a mixture of spins (⟨S²⟩ is 0.33, against 0.00 for a pure singlet), and no energy is corrected for that. In the reference determinant of CCSD(T), HfCp⁻ is a mixture of spins (⟨S²⟩ is 2.22, against 2.00 for a pure triplet), which makes CCSD(T) and B2GP-PLYP-D3(BJ) less sure.", "ωB97M-V": 3.63, "PBE0-D3(BJ)": 3.28, "r²SCAN-D4": 3.22, "B2GP-PLYP-D3(BJ)": 3.68, "CCSD(T)": 3.43}, {"member": "e⁻ + HfCp(NMe2)2 → HfCp(NMe2)⁻ + NMe2", "note": "In the reference determinant of B2GP-PLYP-D3(BJ), HfCp(NMe2)⁻ is a mixture of spins (⟨S²⟩ is 0.97, against 0.75 for a pure doublet), which makes B2GP-PLYP-D3(BJ) less sure.", "ωB97M-V": 3.6, "PBE0-D3(BJ)": 3.57, "r²SCAN-D4": 3.52, "B2GP-PLYP-D3(BJ)": 3.75}, {"member": "e⁻ + HfCp(NMe2)3 → HfCp(NMe2)2⁻ + NMe2", "ωB97M-V": 3.94, "PBE0-D3(BJ)": 3.72, "r²SCAN-D4": 3.62, "B2GP-PLYP-D3(BJ)": 3.88}], "agreement": {"margin": 0.05, "all methods": {"on_each_member's_sign": {"agree": 3, "disagree": 0}, "on_each_pair's_order": {"agree": 2, "disagree": 0, "too_close_to_tell": 1}}, "PBE0-D3(BJ) against ωB97M-V": {"on_each_member's_sign": {"agree": 3, "disagree": 0}, "on_each_pair's_order": {"agree": 2, "disagree": 0, "too_close_to_tell": 1}, "mean_difference": -0.2, "mean_absolute_difference_as_percent_of_the_mean_size": 5.4, "mean_absolute_difference_in_changes_between_members_as_percent_of_their_mean_size": 94.1}, "r²SCAN-D4 against ωB97M-V": {"on_each_member's_sign": {"agree": 3, "disagree": 0}, "on_each_pair's_order": {"agree": 2, "disagree": 0, "too_close_to_tell": 1}, "mean_difference": -0.27, "mean_absolute_difference_as_percent_of_the_mean_size": 7.3, "mean_absolute_difference_in_changes_between_members_as_percent_of_their_mean_size": 97.1}, "B2GP-PLYP-D3(BJ) against ωB97M-V": {"on_each_member's_sign": {"agree": 3, "disagree": 0}, "on_each_pair's_order": {"agree": 2, "disagree": 0, "too_close_to_tell": 1}, "mean_difference": 0.0467, "mean_absolute_difference_as_percent_of_the_mean_size": 2.3, "mean_absolute_difference_in_changes_between_members_as_percent_of_their_mean_size": 61.8}}}]}